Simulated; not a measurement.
{"formula": "NiInO3", "space_group": "Pnma", "property": "plasma frequency and Fermi velocity", "method": {"name": "r²SCAN+U (U = 2.4 eV on Ni)", "program": "The DFT code and BoltzTraP2 26.3.1", "known_error": "In our tests on 28 metals, its plasma frequencies missed the measured ones by 13% in the median and were mostly too high, most of all in the magnets Fe and FeSn, at 1.7 and 2.6 times the measured."}, "notes": ["BoltzTraP2 interpolated the bands from 1186 irreducible k-points. The sums over the Fermi surface are at 300 K, without spin–orbit coupling. The plasma frequency is Drude's, unscreened. All electrons are taken to have one mean free path λ, which isn't calculated. Correlations that make electrons heavier are left out.", "These figures depend on the U, and this method can leave a real Mott insulator metallic.", "These are the figures of the magnetic order that is given, and can change much with that order.", "The remaining notes are on the crystal's structure and ground state.", "r²SCAN+U can choose the wrong magnetic order, or give one to a crystal that really has none."], "caution": "The crystal's structure or ground state is in some doubt; see the notes after the results.", "structure": {"cell": {"a": 5.315, "b": 7.514, "c": 5.09}, "sites": [["Ni", "4a", 0, 0, 0], ["In", "4c", 0.0649, 0.25, 0.4771], ["O", "4c", 0.4488, 0.25, 0.6222], ["O", "8d", 0.199, 0.5655, 0.6976]], "relaxed_in": "r²SCAN+U (U = 2.4 eV on Ni)", "starting_structure": "a calculated one from the Alexandria database"}, "values": {"plasma_frequency_eV": 2.01, "rms_fermi_velocity_1e5_m_per_s": 3.52, "resistivity_times_mean_free_path_1e-16_ohm_m2": 45.4, "lowest_plasma_frequency_eV": 1.92, "highest_plasma_frequency_eV": 2.14, "resistivity_times_mean_free_path_along_best_axis_1e-16_ohm_m2": 40.4, "resistivity_times_mean_free_path_along_worst_axis_1e-16_ohm_m2": 48.7, "spin_polarisation_of_current_percent": 100}, "ground_state": {"method": "r²SCAN+U", "program": "dft", "energy_above_hull_meV_per_atom": 68, "magnetic_order": "ferromagnetic"}, "notes_on_the_results": {"notes": ["The plasma frequency is 2.14 eV along b, 1.95 along a and 1.92 along c, with a root mean square of 2.01.", "The resistivity times λ is 40.4 × 10⁻¹⁶ Ω m² along b, 47.9 along a and 48.7 along c, with a harmonic mean of 45.4.", "The mean plasma frequency is 2.01 eV for the majority spin and 0.00 eV for the minority spin, which add in squares. In these sums the two spins have 0.13 and 0.00 states per eV and atom. With one relaxation time, the current's spin polarisation is 100%, in favour of the majority spin.", "The remaining notes are on the crystal's structure and ground state.", "The crystal comes out as a metal with its U, which suits insulators: a U favours moments, and an order of charges or orbitals that would open a gap can be missed."]}, "run_times": {"this_property": ["r²SCAN+U single point with band energies, 9 runs (20 atoms, 420 k-points, spin-polarised): from 43 s (bands at 72 k-points) to 71 s (bands at 320 k-points) on 16 vCPUs (AMD EPYC), summing to 8.3 min.", "BoltzTraP2, band interpolation and Boltzmann transport, 4 runs (20 atoms, 8 bands): from 4 s (72 irreducible k-points) to 7 s (1,186 irreducible k-points) on 4 vCPUs (Intel Xeon), summing to 21 s.", "Together these used 2.2 vCPU-hours."]}}